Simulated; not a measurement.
{"formula": "BiB3O6", "space_group": "P2_1/c", "property": "point defect", "of": {"defect": "Ge on B's site", "site": ["B", "4e", 0.319, 0.6614, 0.7941]}, "method": {"name": "HSE06 supercell at one k-point, with the atoms held where r²SCAN left them after a search in PBEsol, and corrected for its size", "program": "VASP 6.6.1, with our DFT code for the band gap and the permittivities, and pydefect 0.10.1 for the correction"}, "notes": ["Only the nearest neighbours are listed, so longer bonds may be left out.", "In such a compound of Bi, HSE06's gap may be too wide as well as too narrow, and the levels' depths err with it.", "The remaining notes are on the crystal's structure and ground state.", "With spin–orbit coupling a gap in r²SCAN is usually too narrow, so it needn't be nearer the real one than the gap without."], "caution": "Some of these results are doubtful; see the notes after them.", "values": {"host_band_gap_eV": 4.93, "stable_charges": [1, -1], "transition_levels": [{"charges": "+1/-1", "above_valence_band_eV": 3.66, "below_conduction_band_eV": 1.27}]}, "structure": {"cell": {"a": 4.263, "b": 11.713, "c": 7.278, "beta": 91.02}, "sites": [["Bi", "4e", 0.1609, 0.1149, 0.3695], ["B", "4e", 0.2, 0.0926, 0.8687], ["B", "4e", 0.3105, 0.6253, 0.4348], ["B", "4e", 0.319, 0.6614, 0.7941], ["O", "4e", 0.1481, 0.6266, 0.6173], ["O", "4e", 0.1929, 0.5296, 0.3215], ["O", "4e", 0.2117, 0.7223, 0.3246], ["O", "4e", 0.2288, 0.5795, 0.9389], ["O", "4e", 0.3441, 0.1581, 0.7258], ["O", "4e", 0.3559, 0.1162, 0.0411]], "relaxed_in": "r²SCAN", "starting_structure": "a calculated one from the Materials Project"}, "ground_state": {"method": "r²SCAN", "program": "our DFT code", "energy_above_hull_meV_per_atom": 0, "magnetic_order": "none"}, "notes_on_the_results": {"notes": ["Charges from +1 to −1 were calculated, in a supercell of 120 atoms whose images lie 8.5 Å apart. There, at one mean-value k-point, away from Γ, VASP relaxed 14 defect structures with PBEsol, and then, with r²SCAN, the best at each charge that the defect held. A relaxation stops, often at its first step in the second functional, once it is predicted to gain under 4 meV more in the first or 8 meV in the second, and that gain is counted. One that runs out of steps may have up to 50 meV left. The size correction (after Kumagai and Oba) uses a static permittivity of 11 to 26 by axis. Of three sites it is on the one that is lowest at a charge of +1, by 0.08 and 0.39 eV in PBEsol. Its other charges were started only there, and on another site its levels may differ.", "VASP then ran HSE06 on three of the defect's structures and on the perfect cell, with the atoms held. Those are the states that were stable in r²SCAN or might become so, and the hybrid hasn't tested any other charge. The valence-band top is the perfect cell's highest level, moved by r²SCAN's step from its k-point to the true top, and the gap of 4.9 eV is HSE06's by our DFT code. These values leave out spin–orbit coupling, which narrows the ground state's gap by 0.54 eV.", "As the Fermi level rises through the gap, the defect's charge goes from +1 to −1. (+1/−1) lies 3.66 eV above the valence-band top and 1.27 eV below the conduction-band bottom. It takes more than one electron at once (negative U), and there the charge 0 lies 0.58 eV higher.", "Counting from the valence-band top, the study from r²SCAN's energies, in the same gap, has (+1/−1) at 3.64 eV.", "At a charge of +1, it has 4 O at 1.71 to 1.76 Å, where B had 4 O at 1.45 to 1.52 Å. At a charge of −1, it has 4 O at 1.80 to 1.91 Å, where B had 4 O at 1.45 to 1.52 Å, and lies 0.5 Å off the site, and one O atom has moved 1.4 Å off its site.", "Another form of this crystal is 4 meV per atom lower, so this one may be unstable to a distortion that this supercell can't hold.", "The remaining notes are on the crystal's structure and ground state.", "Without spin–orbit coupling, a wide gap in r²SCAN of an oxide of Bi is typically within about 10% of the measured edge of absorption."], "on_the_method": {"known_error": "Twenty donors' levels were 0.13 eV from measured ones on average, but the eight deeper than 0.1 eV were 0.3 off and the worst 1.2."}}, "run_times": {"this_property": ["Our DFT code, r²SCAN single point (40 atoms, 24 k-points): 19 s on 4 vCPUs (AMD EPYC).", "Our DFT code, HSE06 single point with band energies (40 atoms, 20 k-points, bands at 4 k-points): 2.9 min on 16 vCPUs (AMD EPYC).", "Our DFT code, r²SCAN single point with band energies (40 atoms, 56 k-points, bands at 4 k-points): 15 s on 16 vCPUs (AMD EPYC).", "Our DFT code, r²SCAN DFPT Γ-point phonons, permittivity and Born charges with their ground state (40 atoms, 24 k-points, further k-points of its own for the field's response): 87 s on 16 vCPUs (AMD EPYC).", "pydefect, finite-size charge corrections, 15 runs: 2 to 3 s each on 4 vCPUs, summing to 35 s.", "Its runs, timed or not, include those on the perfect crystal, and the semilocal search for the defect's structures."]}}